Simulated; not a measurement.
{"formula": "ZnInGaO4", "space_group": "R3m", "property": "a dopant's or impurity's charge states, levels and formation energy", "of": {"defect": "Cd on Ga's site"}, "series": ["Guests on Ga's site in ZnInGaO4 (R3m)", "Cd on Ga's site in different crystals"], "results": {"r²SCAN": {"method": {"name": "r²SCAN supercell at one k-point, searched from several starting structures in PBEsol, corrected for its size, and set against HSE06's band edges, with the energies of the states that are stable or nearly so from a larger supercell of 175 atoms", "program": "VASP 6.6.1 for the supercells and the alignment of the band edges, and our DFT code for the host's permittivities, gap in HSE06 and competing phases, with our own scripts for the search, the relaxations and the size correction", "known_error": "As it's run here, 23 levels of single acceptors were 0.20 eV from measured ones on average, or 48% of their mean depth, and mostly too deep. It gave no value for 1 more, which may be the harder ones. The tests of the method as it's run here weren't blind: the calculation, and our rules for which values count, were refined after results on those cases had been seen, though nothing was fitted to them. With earlier builds and no larger supercell, a blind test missed our pass mark on 15 acceptors, whose depths were 0.20 eV from measured ones on average (75% of the mean depth), and mostly too large. Localised holes have come out as much as 0.8 eV too deep, which for Zn in Ga₂O₃ was 108% of the measured depth. Formation energies were checked only for 8 interstitial 3d metals in Si, and were 0.43 eV (16%) from measured ones on average, and mostly too low.", "formation_energies": "They are VASP's, all lowered by 0.14 eV, which is our DFT code's difference from it on single points at a charge of −1, each with its own elements. That is because VASP's PAW files here are lighter."}, "values": {"host_band_gap_in_HSE06_eV": 3.03, "stable_charges": [0, -1], "further_charges_may_be_stable": true, "transition_levels": [{"charges": "0/-1", "rests_on": "the carrier's orbital in the distorted cell without it, which avoids self-interaction", "above_valence_band_eV": 1.04, "below_conduction_band_eV": 1.99, "kind": "hole localised at the defect"}], "formation_energy_with_fermi_level_at_valence_band_top_eV": {"0": 1.96, "-1": 3.0}, "formation_energy_with_fermi_level_in_mid_gap_eV": 1.48, "growth_for_these_energies": {"favours_the_defect": "most", "chemical_potentials_from_elements_at_0_K_eV": {"Cd": -1.54, "Ga": -3.76}, "in_equilibrium_with": ["the phases into which the crystal would decompose, in its place", "O₂ gas at 1000 K and 1 bar", "solid ZnO from the Materials Project", "solid CdIn₂O₄ from the Materials Project", "solid In₂O₃ from the Materials Project", "solid ZnGa₂O₄ from the Materials Project"]}, "unpaired_electrons": {"0": 1, "-1": 0}}, "bader_charges": {"method": "Bader's partition of r²SCAN's density in our DFT code, on VASP's structures and spins, in units of e. They are usually much smaller than formal charges.", "by_the_cell's_charge": {"−1": {"guest": 1.27, "atom_that_it_replaces": 1.99, "nearest_neighbours": [{"element": "O", "count": 5, "mean_charge": -1.32, "in_the_perfect_crystal": -1.33}]}}}, "second_code": {"method": "Our DFT code repeated the stable states in r²SCAN as single points on VASP's structures and spins, with its own PAW files and its own energies of the elements. It then searched each for a lower electronic state, with the spin free and the atoms held. The structures, the band edges, any change in a larger supercell and any hydrogen-like estimate are taken from the first calculation, so those aren't checked. For a localised carrier only the closed shell at its structure was repeated, since its energy is taken from that.", "levels_above_valence_band": {"(0/−1)": {"VASP_eV": 1.04, "dft_eV": 1.03, "difference_as_percent_of_the_gap": -0.2}}, "formation_energy_from_the_elements_in_mid_gap": {"VASP_eV": 3.85, "dft_eV": 3.71, "difference_as_percent": -3.7}, "search_by_charge": {"−1": "It found no state more than 0.05 eV lower."}}}, "HSE06": {"method": {"name": "HSE06 supercell at one k-point, with the atoms relaxed from where r²SCAN left them after a search in PBEsol, and from its own state with a further hole, and corrected for its size, with r²SCAN's changes of energy in a larger supercell of 175 atoms", "program": "Our DFT code, after the semilocal runs in VASP 6.6.1, with our own scripts for the search, the relaxations and the size correction", "known_error": "As it's run here, 22 levels of single acceptors were 0.12 eV from measured ones on average, or 29% of their mean depth. It gave no value for 2 more, which may be the harder ones. The tests of the method as it's run here weren't blind: the calculation, and our rules for which values count, were refined after results on those cases had been seen, though nothing was fitted to them. It usually binds a localised hole less deeply than the study in r²SCAN does."}, "values": {"host_band_gap_eV": 3.06, "stable_charges": [1, 0, -1], "further_charges_may_be_stable": true, "transition_levels": [{"charges": "+1/0", "above_valence_band_eV": 0.32, "below_conduction_band_eV": 2.74}, {"charges": "0/-1", "above_valence_band_eV": 0.85, "below_conduction_band_eV": 2.2}], "capture_of_a_carrier": {"charge_before": 0, "captures": "electron", "zero_phonon_line_eV": 2.2, "relaxation_energy_eV": 0.69, "mean_phonon_energy_meV": 62, "huang_rhys_factor": 11.2, "classical_barrier_to_nonradiative_capture_eV": 0.82, "emission_peak_if_radiative_eV": 1.51, "emission_width_at_300_K_eV": 0.53}}}, "DD-RSH-CAM": {"method": {"name": "DD-RSH-CAM supercell at one k-point, with the atoms relaxed from where r²SCAN left them after a search in PBEsol, and from its own state with a further hole, and corrected for its size, with r²SCAN's changes of energy in a larger supercell of 175 atoms", "program": "Our DFT code, after the semilocal runs in VASP 6.6.1, with our own scripts for the search, the relaxations and the size correction", "known_error": "As it's run here, 20 levels of single acceptors were 0.53 eV from measured ones on average, or 122% of their mean depth, and mostly too deep. We count that as a miss. It gave no value for 4 more, which may be the harder ones. The tests of the method as it's run here weren't blind: the calculation, and our rules for which values count, were refined after results on those cases had been seen, though nothing was fitted to them. Localised holes have come out over 1 eV too deep, which for Li in MgO is over 150% of the measured depth."}, "values": {"host_band_gap_eV": 4.49, "stable_charges": [1, 0, -1], "further_charges_may_be_stable": true, "transition_levels": [{"charges": "+1/0", "above_valence_band_eV": 1.63, "below_conduction_band_eV": 2.86}, {"charges": "0/-1", "above_valence_band_eV": 2.02, "below_conduction_band_eV": 2.47}], "capture_of_a_carrier": {"charge_before": 0, "captures": "electron", "zero_phonon_line_eV": 2.47, "relaxation_energy_eV": 1.15, "mean_phonon_energy_meV": 45, "huang_rhys_factor": 25.5, "classical_barrier_to_nonradiative_capture_eV": 0.37, "emission_peak_if_radiative_eV": 1.31, "emission_width_at_300_K_eV": 0.64}}}}, "formation_energy_from_the_elements_in_mid_gap": {"about": "The guest comes from its element at 0 K, and any atom that it replaces returns to its own, so no compound limits their chemical potentials. The Fermi level is in the middle of HSE06's gap, and each method has its own lowest charge there. The elements have r²SCAN's structures and magnetic orders in each method, but for weak moments and moves worth under 0.05 eV, and any change that r²SCAN found in a larger supercell is added in each, unless the notes on HSE06 say otherwise. Unless it's noted otherwise, the r²SCAN and rev-vdW-DF2 values are VASP's, shifted by our DFT code's difference from it on single points in r²SCAN. The HSE06 value comes from the same code and supercells as its levels, with no dispersion forces. The rev-vdW-DF2 value comes from single points in VASP on r²SCAN's structures and spins, at each charge within 0.5 eV of the lowest in r²SCAN. HSE06's and rev-vdW-DF2's formation energies haven't been checked against measurements.", "r²SCAN": {"program": "VASP, shifted towards our DFT code", "charge": -1, "energy_eV": 3.71}, "HSE06": {"program": "our DFT code", "charge": -1, "energy_eV": 3.91, "by_charge_with_fermi_level_at_valence_band_top_eV": {"+1": 4.26, "0": 4.58, "−1": 5.43}}, "rev-vdW-DF2": {"program": "VASP, shifted towards our DFT code", "charge": -1, "energy_eV": 3.79}, "agreement": {"on_the_sign": "they agree", "spread_eV": 0.2, "spread_as_percent_of_the_mean_size": 5}}, "explaining_quantities": {"about": "These are for the first supercell, and the charges that came out stable, except those whose energy is only an estimate. Each functional relaxes from the last one's structure, and stops once it's predicted to gain under 8 meV more (16 in r²SCAN, after its first step), so distances may be a few hundredths of an Å off its own minimum, or still the last one's. One k-point can split bonds that should be equal, by as much as 6% for a soft centre in a narrow gap, and so a splitting of that size doesn't show a real distortion. A guest's move off its site may be false too. Orbitals are Kohn–Sham ones at the supercell's one k-point, which misses the band edges, and count from that functional's own valence-band top with no correction for the cell's charge, so they aren't transition levels. The nearest atoms needn't all be bonded.", "host_band_edges_on_r²SCAN's_structure_with_the_mean_potentials_aligned": {"r²SCAN": {"valence_band_top_eV": 0.0, "conduction_band_bottom_eV": 1.76}, "HSE06": {"valence_band_top_eV": -0.96, "conduction_band_bottom_eV": 2.07}}, "host_static_permittivity_in_r²SCAN_principal_values": [9.4, 9.4, 13.0], "r²SCAN": {"moments_and_shares": "within VASP's atomic spheres", "nearest_atoms_of_the_replaced_atom_Å": {"O": [1.91, 1.91, 1.91, 1.95, 1.97]}, "by_charge": {"0": {"nearest_atoms_Å": {"O": [2.09, 2.11, 2.11, 2.11, 2.17]}, "guest_off_its_site_Å": 0.0, "largest_move_of_a_host_atom_Å": 0.23, "percent_of_the_trapped_carrier_on_the_guest": 19}, "-1": {"nearest_atoms_Å": {"O": [2.16, 2.16, 2.16, 2.18, 2.23]}, "guest_off_its_site_Å": 0.05, "largest_move_of_a_host_atom_Å": 0.31, "the_cell's_moment_μB": 0, "highest_filled_orbital": {"eV": 0.16, "percent_on_the_guest": 12}, "lowest_empty_orbital": {"eV": 2.86, "percent_on_the_guest": 2}}}}, "HSE06": {"moments_and_shares": "Hirshfeld's and Voronoi's, in our DFT code", "nearest_atoms_of_the_replaced_atom_Å": {"O": [1.91, 1.91, 1.91, 1.95, 1.97]}, "by_charge": {"+1": {"nearest_atoms_Å": {"O": [2.1, 2.11, 2.11, 2.15, 2.2]}, "guest_off_its_site_Å": 0.06, "largest_move_of_a_host_atom_Å": 0.4, "the_cell's_moment_μB": 2, "moment_on_the_guest_μB": 0.1, "highest_filled_orbital": {"eV": -0.07, "percent_on_the_guest": 0}, "lowest_empty_orbital": {"eV": 1.18, "percent_on_the_guest": 12}}, "0": {"nearest_atoms_Å": {"O": [2.08, 2.1, 2.1, 2.1, 2.19]}, "guest_off_its_site_Å": 0.01, "largest_move_of_a_host_atom_Å": 0.22, "the_cell's_moment_μB": 1, "moment_on_the_guest_μB": 0.11, "highest_filled_orbital": {"eV": -0.05, "percent_on_the_guest": 0}, "lowest_empty_orbital": {"eV": 1.22, "percent_on_the_guest": 13}}, "-1": {"nearest_atoms_Å": {"O": [2.14, 2.14, 2.14, 2.16, 2.21]}, "guest_off_its_site_Å": 0.05, "largest_move_of_a_host_atom_Å": 0.29, "the_cell's_moment_μB": 0, "highest_filled_orbital": {"eV": 0.36, "percent_on_the_guest": 12}, "lowest_empty_orbital": {"eV": 4.17, "percent_on_the_guest": 2}}}}, "DD-RSH-CAM": {"moments_and_shares": "Hirshfeld's and Voronoi's, in our DFT code", "nearest_atoms_of_the_replaced_atom_Å": {"O": [1.91, 1.91, 1.91, 1.95, 1.96]}, "by_charge": {"+1": {"nearest_atoms_Å": {"O": [2.1, 2.12, 2.12, 2.16, 2.41]}, "guest_off_its_site_Å": 0.12, "largest_move_of_a_host_atom_Å": 0.43, "the_cell's_moment_μB": 2, "moment_on_the_guest_μB": 0.03, "highest_filled_orbital": {"eV": 0.07, "percent_on_the_guest": 2}, "lowest_empty_orbital": {"eV": 3.64, "percent_on_the_guest": 7}}, "0": {"nearest_atoms_Å": {"O": [2.1, 2.11, 2.11, 2.11, 2.39]}, "guest_off_its_site_Å": 0.08, "largest_move_of_a_host_atom_Å": 0.35, "the_cell's_moment_μB": 1, "moment_on_the_guest_μB": 0.04, "highest_filled_orbital": {"eV": 0.07, "percent_on_the_guest": 3}, "lowest_empty_orbital": {"eV": 3.73, "percent_on_the_guest": 8}}, "-1": {"nearest_atoms_Å": {"O": [2.15, 2.15, 2.15, 2.16, 2.21]}, "guest_off_its_site_Å": 0.04, "largest_move_of_a_host_atom_Å": 0.28, "the_cell's_moment_μB": 0, "highest_filled_orbital": {"eV": 0.5, "percent_on_the_guest": 10}, "lowest_empty_orbital": {"eV": 5.64, "percent_on_the_guest": 2}}}}}, "structure": {"host": {"relaxed_in": "r²SCAN", "relaxed_by": "our DFT code", "cell": {"a": 3.311, "c": 25.765}, "sites": [["Zn", "3a", 0, 0, 0], ["In", "3a", 0, 0, 0.2157], ["Ga", "3a", 0, 0, 0.4317], ["O", "3a", 0, 0, 0.0977], ["O", "3a", 0, 0, 0.3553], ["O", "3a", 0, 0, 0.5074], ["O", "3a", 0, 0, 0.9235]], "starting_structure": "a calculated one from the Materials Project"}, "defect_in_r²SCAN": {"supercell_vectors_Å": [[-4.966, -8.601, 0.0], [4.966, -8.601, 0.0], [-1.655, -4.779, 8.588]], "the_16_nearest_atoms_from_the_guest_by_charge_Å": {"0": [["O", 0.01, 0.0, 2.09], ["O", -1.82, 1.05, -0.12], ["O", 0.0, -2.11, -0.12], ["O", 1.82, 1.06, -0.13], ["O", -0.01, 0.0, -2.17], ["Zn", 1.72, 1.0, -2.51], ["Zn", 0.0, -1.98, -2.51], ["Zn", -1.73, 1.0, -2.52], ["Ga", 3.34, 0.0, -0.01], ["Ga", 1.68, -2.9, -0.01], ["Ga", -1.68, -2.9, 0.0], ["Ga", -3.35, 0.0, -0.01], ["Ga", 1.67, 2.9, 0.0], ["Ga", -1.67, 2.9, -0.01], ["In", -1.67, 0.97, 3.05], ["In", 0.0, -1.93, 3.08]], "-1": [["O", -0.01, -2.16, 0.01], ["O", 1.87, 1.08, 0.0], ["O", -1.87, 1.08, -0.02], ["O", 0.0, 0.0, 2.18], ["O", -0.01, 0.0, -2.23], ["Zn", 1.68, 0.98, -2.46], ["Zn", -0.01, -1.95, -2.47], ["Zn", -1.7, 0.98, -2.46], ["Ga", 3.34, 0.0, 0.05], ["Ga", 1.67, -2.9, 0.05], ["Ga", -1.68, 2.9, 0.05], ["Ga", -3.35, 0.0, 0.05], ["Ga", 1.67, 2.91, 0.07], ["Ga", -1.68, -2.9, 0.07], ["In", -0.01, -1.91, 3.09], ["In", 1.65, 0.96, 3.09]]}}}, "notes": {"on all the methods": ["Charges from +1 to −1 were calculated, in a supercell of 63 atoms whose images lie 9.9 Å apart. There, at one mean-value k-point, away from Γ, VASP relaxed 21 defect structures with PBEsol, and then, with r²SCAN, the best at each charge that the defect held. A relaxation stops, often at its first step in the second functional, once it is predicted to gain under 4 meV more in the first or 8 meV in the second (16 after its first step), and that gain is counted. One that runs out of steps may have up to 50 meV left. The size correction (after Kumagai and Oba) uses a static permittivity of 9.4 to 13.0 by axis. Of the structures in PBEsol, 4 began from random distortions, at a charge of −1. Where PBEsol left other forms near the best there, the lowest few were relaxed in r²SCAN too. Last, three in PBEsol began from the best structure of a nearby charge. That stage found no clearly lower state that is counted.", "Only the nearest neighbours are listed, so longer bonds may be left out.", "Every value leaves out spin–orbit coupling, which in r²SCAN narrows the host's gap by 0.02 eV (1%).", "The host was relaxed with its symmetry kept. On a coarser k-mesh that both codes took, VASP's gap with the supercell's PAW files differs from our DFT code's in HSE06 by −0.051 eV (−1.7%), and in DD-RSH-CAM by −0.065 eV (−1.5%). The conduction-band bottom is set by our DFT code's gap, so depths below it from VASP's cells would change by as much against VASP's own.", "DD-RSH-CAM's share of exact exchange comes from the electronic permittivity in r²SCAN, and wasn't made self-consistent. Fitted to the screening in the random-phase approximation on r²SCAN's bands, its inverse range is 1.45 Å⁻¹.", "The search can still miss a lower structure. In 91 settled defects of a random sample, twelve further random starting structures at each charge that they held lowered the least energy at some Fermi level by over 0.1 eV in 11, in r²SCAN's first supercell. The median of those falls was 0.4 eV (17% of the gap), and the largest 1.9 eV. Counting unstable charges too, 27 of 424 states fell by over 0.1 eV. This record's values include no such further random structures.", "To scale any error here, 0.1 eV is 3.3% of this crystal's gap in HSE06. The tests and other runs of ours that the methods' notes cite mostly used earlier builds of the programs."], "on r²SCAN": ["Aligned by the mean electrostatic potential, HSE06's valence-band top lies 0.96 eV below r²SCAN's, and its conduction-band bottom 0.32 eV above r²SCAN's, whose gap is 1.76 eV with the supercell's settings. Unless it is said below, a deep level stays put while those edges move, so its depth changes by that edge's shift.", "With r²SCAN, VASP also relaxed the states that are stable or nearly so in a larger supercell, of 175 atoms whose images lie 12.8 Å apart, and corrected them likewise. That changed their energies by −0.03 eV at 0 with the hole trapped and −0.09 eV at −1. The results include those changes, while the structures and the relaxation that follows a capture are the first cell's. Any other charge takes the change of the nearest one that was repeated without a trapped carrier. Counting from the valence-band top, the first cell alone gave (0/−1) at 1.10 eV.", "At the level (0/−1) the hole is localised on and around one O (one with 1 Cd and 3 Zn neighbours). Its energy is taken from the orbital that it empties, in the distorted cell with that orbital filled, since r²SCAN would spread it out, and moves with the valence-band top from r²SCAN to HSE06. It isn't known whether the defect can turn positive, since no starting structure put a second hole into the first one's distortion.", "At a charge of −1, it has 5 O at 2.16 to 2.23 Å, where Ga had 5 O at 1.91 to 1.97 Å. At a charge of 0 the defect has the localised hole. 33% of its orbital is on one O, with 19% on one Cd and 10% on another O nearby. The first O's 3 bonds to Zn, of 1.96 Å, lengthen by 0.05 Å, and its bond to Cd, of 2.23 Å, shortens by 0.06 Å.", "These energies put the crystal 22 meV per atom above its competing phases of other formulas, which is within the functional's error, so it is taken as level with them, which narrows the chemical potentials' range or fixes them.", "The following capture's numbers are only for information, and aren't settled, since the carrier is loosely trapped, and in an earlier test in GaN such a one's emission came out 0.8 eV too low, or 23% of its gap. At a charge of 0 the defect can capture an electron from the conduction-band bottom, which frees 1.99 eV. The atoms then move, by 1.7 amu^½ Å in mass-weighted distance, and give 0.60 eV to phonons, so the emission peaks at 1.39 eV. Of that relaxation, 0.31 eV is the correction for the cell's size, mostly for the ions' polarisation beyond it. The motion and its forces are only those within the cell. By the forces that set off that motion, the phonons' mean energy is 64 meV, and so the Huang–Rhys factor is 9.3. That makes the band 0.46 eV wide at half its height in the cold, and 0.50 eV at 300 K. The two states' parabolas cross 0.81 eV up, which is the classical barrier to capture without light. Any error in HSE06's gap passes into these energies.", "By this method a hole also traps itself in the perfect crystal, by perhaps 0.25 eV, so no more than the rest of its depth binds it to the defect.", "O₂ is taken as no richer than at 1000 K and 1 bar, and all else is at 0 K. With the Fermi level less than 0.03 eV below the conduction-band bottom its energy is below zero, so it would form until it had pushed the Fermi level back.", "The supercell's shape and volume were held, and the strain around this Cd reaches its images, so the formation energies may be too high or too low.", "In GaN, two holes that spread as far over their neighbours as this one still came out about 0.2 eV too deep, or 6% of its gap, in the larger supercell. HSE06 often makes so wide a gap too narrow, by a few tenths of an eV or, in the widest, by over 2 eV, so levels may lie further from one edge or both than is given, and one just inside the true gap may be missed. The edges' error also passes into the formation energies of charged states, and of those with a shallow or localised carrier.", "The chemical potentials rest on energies at 0 K in r²SCAN, by our DFT code, of the elements, the host and any competing phases, each relaxed within its symmetry and searched for lower magnetic states in small cells. Those phases were picked from lists of known and predicted crystals by earlier calculations and learned potentials' estimates, so one may have been missed. Unmeasured cells that seem to be only the host with a little of the guest weren't counted."], "on HSE06": ["Our DFT code then relaxed the perfect cell and five of the defect's structures in HSE06, on the same lattice. The perfect cell's atoms moved by up to 0.01 Å, which gained 0.02 eV, and the defect's structures were given the same moves beforehand. The valence-band top and the gap of 3.06 eV are HSE06's by our DFT code for the crystal's own cell, whose atoms were relaxed likewise, but on a k-mesh and with its symmetry kept. That widened the gap by 0.03 eV.", "At each structure's end our DFT code searched for a lower electronic state, with the net spin free. The atoms were held in that search, so it can miss a state that is lower only once they have moved. For the states that count it found none more than 0.03 eV lower.", "At a charge of +1 the defect was also relaxed from this hybrid's state at a charge of 0, with a further hole put on another O nearby, which gave the state that counts, whose gain on relaxing is from there. It takes the larger supercell's change at 0, whatever is said of its own charge.", "With r²SCAN, VASP also relaxed the states that are stable or nearly so in a larger supercell, of 175 atoms whose images lie 12.8 Å apart, and corrected them likewise. That changed their energies by −0.03 eV at 0 and −0.09 eV at −1. HSE06 wasn't run in that cell, and its energies at those charges are given the same changes. Any other charge takes the change of the nearest one that was repeated without a trapped carrier. Where its own hole is spread and not trapped, that state takes the change of the one without it.", "As the Fermi level rises through the gap, the defect's charge goes from +1 to 0, then −1. (+1/0) lies 0.32 eV above the valence-band top and 2.74 eV below the conduction-band bottom. (0/−1) lies 0.85 eV above the valence-band top and 2.20 eV below the conduction-band bottom.", "Counting from the valence-band top, the study from r²SCAN's energies, in HSE06's gap of 3.03 eV on r²SCAN's structure, has (0/−1) at 1.04 eV. That study's energy at a charge of 0 isn't plain r²SCAN's, whose self-interaction tends to spread a carrier. The trapped hole's energy is taken from its orbital, as calculated in the same structure without that carrier.", "At a charge of −1, it has 5 O at 2.14 to 2.21 Å, where Ga had 5 O at 1.91 to 1.97 Å. At a charge of 0, with one unpaired electron and 48% of the atoms' spin on one O, it has 5 O at 2.08 to 2.19 Å, where Ga had 5 O at 1.91 to 1.97 Å. At a charge of +1, with two unpaired electrons and 65% of the atoms' spin on two O, it has 5 O at 2.10 to 2.20 Å, where Ga had 5 O at 1.91 to 1.97 Å.", "The defect's own relaxation in HSE06 gained 0.70 eV at +1, 0.09 eV at 0 and 0.03 eV at −1. With self-interaction taken out, the study in r²SCAN traps a hole 1.04 eV from the valence-band top, at a charge of 0. Methods can differ by half an eV or more on such a carrier, even on one structure.", "At a charge of 0 the defect can capture an electron from the conduction-band bottom, which frees 2.20 eV. The atoms then move, by 1.7 amu^½ Å in mass-weighted distance, and give 0.69 eV to phonons, so the emission peaks at 1.51 eV. Of that relaxation, 0.33 eV is the correction for the cell's size, mostly for the ions' polarisation beyond it. The motion and its forces are only those within the cell. By the forces that set off that motion, the phonons' mean energy is 62 meV, and so the Huang–Rhys factor is 11. That makes the band 0.49 eV wide at half its height in the cold, and 0.53 eV at 300 K. The two states' parabolas cross 0.82 eV up, which is the classical barrier to capture without light. Any error in HSE06's gap passes into these energies. Stiff modes rule the phonons' mean energy, so the Huang–Rhys factor is a lower bound. This hybrid's light, as it's calculated here, wasn't checked against measurement.", "In the study in r²SCAN, the last hole at a charge of +1 is bound hardly more deeply, if at all, than one that traps itself in the perfect crystal, which gains perhaps 0.25 eV with its self-interaction avoided. So it may belong or pass to the host, and that charge may not be stable. HSE06 often makes so wide a gap too narrow, by a few tenths of an eV or, in the widest, by over 2 eV, so levels may lie further from one edge or both than is given, and one just inside the true gap may be missed.", "The search can miss holes that are trapped on separate anions, and the hybrid was given a further start for them only where its notes say so, on one choice of atoms. So a state with several holes may lie lower than any here, by some tenths of an eV or more, which would move or add levels on the valence band's side.", "A further hole began with its spin parallel to the others. "], "on DD-RSH-CAM": ["Our DFT code then relaxed the perfect cell and five of the defect's structures in DD-RSH-CAM, on the same lattice. The perfect cell's atoms moved by up to 0.02 Å, which gained 0.06 eV, and the defect's structures were given the same moves beforehand. The valence-band top and the gap of 4.49 eV are DD-RSH-CAM's by our DFT code for the crystal's own cell, whose atoms were relaxed likewise, but on a k-mesh and with its symmetry kept. That widened the gap by 0.06 eV. DD-RSH-CAM's share of exact exchange falls from 100% at short range to 24% at long range, which is the inverse of the crystal's electronic permittivity, and is half way between at 0.3 Å.", "At each structure's end our DFT code searched for a lower electronic state, with the net spin free. The atoms were held in that search, so it can miss a state that is lower only once they have moved. For the states that count it found none more than 0.03 eV lower.", "At a charge of +1 the defect was also relaxed from this hybrid's state at a charge of 0, with a further hole put on another O nearby, which gave the state that counts, whose gain on relaxing is from there. It takes the larger supercell's change at 0, whatever is said of its own charge.", "With r²SCAN, VASP also relaxed the states that are stable or nearly so in a larger supercell, of 175 atoms whose images lie 12.8 Å apart, and corrected them likewise. That changed their energies by −0.03 eV at 0 and −0.09 eV at −1. DD-RSH-CAM wasn't run in that cell, and its energies at those charges are given the same changes. Any other charge takes the change of the nearest one that was repeated without a trapped carrier. Where its own hole is spread and not trapped, that state takes the change of the one without it.", "As the Fermi level rises through the gap, the defect's charge goes from +1 to 0, then −1. (+1/0) lies 1.63 eV above the valence-band top and 2.86 eV below the conduction-band bottom. (0/−1) lies 2.02 eV above the valence-band top and 2.47 eV below the conduction-band bottom.", "Counting from the valence-band top, the study from r²SCAN's energies, in HSE06's gap of 3.0 eV, has (0/−1) at 1.04 eV. That puts (0/−1) 1.99 eV below HSE06's conduction-band bottom. That study's energy at a charge of 0 isn't plain r²SCAN's, whose self-interaction tends to spread a carrier. The trapped hole's energy is taken from its orbital, as calculated in the same structure without that carrier.", "At a charge of −1, it has 5 O at 2.15 to 2.21 Å, where Ga had 5 O at 1.91 to 1.96 Å. At a charge of 0, with one unpaired electron and 82% of the atoms' spin on one O, it has 5 O at 2.10 to 2.39 Å, where Ga had 5 O at 1.91 to 1.96 Å. At a charge of +1, with two unpaired electrons and 84% of the atoms' spin on two O, it has 5 O at 2.10 to 2.41 Å, where Ga had 5 O at 1.91 to 1.96 Å.", "The defect's own relaxation in DD-RSH-CAM gained 0.82 eV at +1, 0.33 eV at 0 and 0.02 eV at −1. With self-interaction taken out, the study in r²SCAN traps a hole 1.04 eV from the valence-band top, at a charge of 0. Methods can differ by half an eV or more on such a carrier, even on one structure.", "At a charge of 0 the defect can capture an electron from the conduction-band bottom, which frees 2.47 eV. The atoms then move, by 2.9 amu^½ Å in mass-weighted distance, and give 1.15 eV to phonons, so the emission peaks at 1.31 eV. Of that relaxation, 0.33 eV is the correction for the cell's size, mostly for the ions' polarisation beyond it. The motion and its forces are only those within the cell. By the forces that set off that motion, the phonons' mean energy is 45 meV, and so the Huang–Rhys factor is 25. That makes the band 0.54 eV wide at half its height in the cold, and 0.64 eV at 300 K. The two states' parabolas cross 0.37 eV up, which is the classical barrier to capture without light. Any error in DD-RSH-CAM's gap passes into these energies. Stiff modes rule the phonons' mean energy, so the Huang–Rhys factor is a lower bound. This hybrid's light, as it's calculated here, wasn't checked against measurement.", "In the study in r²SCAN, the last hole at a charge of +1 is bound hardly more deeply, if at all, than one that traps itself in the perfect crystal, which gains perhaps 0.25 eV with its self-interaction avoided. So it may belong or pass to the host, and that charge may not be stable. In our tests on oxides of Zn, Cd or main-group metals, DD-RSH-CAM's gap was usually wider than the measured one, in nine of them by 0.7 eV on average. So this gap may be too wide, and levels may lie nearer one edge or both than is given.", "The search can miss holes that are trapped on separate anions, and the hybrid was given a further start for them only where its notes say so, on one choice of atoms. So a state with several holes may lie lower than any here, by some tenths of an eV or more, which would move or add levels on the valence band's side.", "A further hole began with its spin parallel to the others. "]}, "run_times": ["HSE06 single point, with a search for lower states, in our DFT code (63 atoms): 171 s on 8 vCPUs (AMD EPYC).", "HSE06 relaxation, with a search for lower states, in our DFT code, 3 runs (63 atoms): 124 to 1,364 s each on 8 vCPUs (AMD EPYC).", "HSE06 band edges of the host in our DFT code (7 atoms): 11 s on 16 vCPUs (AMD EPYC).", "HSE06 relaxation of the host's own cell in our DFT code (7 atoms): 36 s on 8 vCPUs (AMD EPYC).", "HSE06 band edges of the host in our DFT code (7 atoms): 19 s on 8 vCPUs (AMD EPYC).", "HSE06 relaxation, with a search for lower states, in our DFT code, 2 runs (63 atoms): 17 to 23 s each on one H200.", "HSE06 relaxation, with a search for lower states, in our DFT code, 2 runs (63 atoms): 24 to 30 s each on one H100.", "DD-RSH-CAM single point, with a search for lower states, in our DFT code (63 atoms): 296 s on 8 vCPUs (AMD EPYC).", "DD-RSH-CAM relaxation, with a search for lower states, in our DFT code, 3 runs (63 atoms): 214 to 1,728 s each on 8 vCPUs (AMD EPYC).", "DD-RSH-CAM band edges of the host in our DFT code (7 atoms): 19 s on 16 vCPUs (AMD EPYC).", "DD-RSH-CAM relaxation of the host's own cell in our DFT code (7 atoms): 60 s on 8 vCPUs (AMD EPYC).", "DD-RSH-CAM band edges of the host in our DFT code (7 atoms): 63 s on 8 vCPUs (Intel Xeon).", "DD-RSH-CAM relaxation, with a search for lower states, in our DFT code, 4 runs (63 atoms): 22 to 54 s each on one H200.", "HSE06 single point, with a search for lower states, in our DFT code (63 atoms): 14 s on one H200.", "DD-RSH-CAM single point, with a search for lower states, in our DFT code (63 atoms): 14 s on one H200.", "HSE06 single point of a reference in our DFT code, 2 runs (2 to 4 atoms): 36 to 37 s each on 8 vCPUs (AMD EPYC).", "r²SCAN single point, with a search for lower states, in our DFT code, 3 runs (63 atoms): 29 to 45 s each on 8 vCPUs (AMD EPYC).", "r²SCAN single point of a reference in our DFT code, 2 runs (2 to 4 atoms): 3 to 4 s each on 8 vCPUs (AMD EPYC)."]}